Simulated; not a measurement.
{"formula": "SrPt3Al2", "space_group": "P6/mmm", "property": "optical response and colour of a metal", "method": {"name": "r²SCAN", "program": "dft", "known_error": "In our tests on 21 metals, its reflectance near 633 nm missed the measured one by 4 percentage points in the median, but by 19 to 28 in copper, TiN and AuAl₂, and in an earlier test by 38 in VN."}, "notes": ["The spectrum is that of independent particles, without local fields or spin–orbit coupling. The free electrons' damping isn't calculated, but taken as 0.1 eV. The transitions between bands are smeared by 0.1 eV, and their lifetimes, which would smooth peaks and dips, are left out.", "The lowest plasmon is taken as the first energy at which ε₁ rises through zero with an ε₂ under 2, or under 5 if that zero is sharp. The strongest peak of energy loss can lie far higher. Over 8 eV ε₁ often grazes zero, so the plasmon can be many eV wide, and another zero could have counted. Its energy hasn't been tested against measurement."], "values": {"unscreened_plasma_energy_of_free_electrons_eV": 5.75, "least_unscreened_plasma_energy_over_polarisations_eV": 3.41, "polarisation_of_plasmon_and_onset": "along c", "lowest_plasmon_eV": 14.47, "interband_onset_eV": null, "reflectance_percent": {"450 nm": 65, "550 nm": 66, "633 nm": 68, "650 nm": 68}, "permittivity_at_633_nm": {"ε1": -10, "ε2": 11}, "interband_ε2": {"0.5 eV": 51, "0.75 eV": 69, "1 eV": 31, "1.25 eV": 22, "1.5 eV": 18, "2 eV": 10, "3 eV": 4.6, "5 eV": 4.8}, "plasmonic_quality_−ε1/ε2_at_633_nm": 0.94, "colour_CIELAB": {"L*": 85, "a*": -1, "b*": 1, "C*": 2}, "sunlight_absorbed_by_an_opaque_piece_percent": 30, "daylight_through_a_10_nm_film_percent": 31, "width_of_hyperbolic_range_eV": 0.0, "absorption_of_a_small_sphere_in_water_um2_per_um3": {"400 to 700 nm": 25, "700 to 1350 nm": 4.0}, "mean_interband_ε2_from_800_to_2500_nm": 38}, "structure": {"cell": {"a": 5.69, "c": 3.902}, "sites": [["Sr", "1a", 0, 0, 0], ["Pt", "3g", 0.5, 0, 0.5], ["Al", "2c", "1/3", "2/3", 0]], "relaxed_in": "r²SCAN", "starting_structure": "a measured one from the Crystallography Open Database"}, "ground_state": {"method": "r²SCAN", "program": "dft", "energy_above_hull_meV_per_atom": 0, "magnetic_order": "none"}, "notes_on_the_results": {"notes": ["A reflectance is a flat surface's at normal incidence, and the colour is that of its mirror reflection in daylight. They and ε are means over polarisations. The film is free-standing, and the sunlight is AM1.5G. The sphere is far smaller than the wavelength, and a value for a range is a mean over photon energy.", "The crystal is so anisotropic that the film is calculated from the whole tensor of ε, and not from its mean. The film's value is the daylight that passes through flat grains which are much wider than the wavelength, averaged over all their orientations, for unpolarised light that falls face on. A single crystal 10 nm thick would pass 28 to 36%, depending on its orientation. A film whose grains are far smaller than its thickness would pass 32%, by Bruggeman's effective medium. We haven't tested either model of the grains against a measured film, and grains of a size between them can give a value outside both.", "The free electrons' plasma energy is 5.75 eV (3.4 across c and 8.7 along c). The plasmon is given for light polarised along c, where the crystal conducts best. That polarisation's ε₁ first rises through zero at 3.88 eV, but with an ε₂ of 3.4 that is too damped to count as a plasmon. With such a loss a zero counts only if its width is under a fifth of its energy, and this one's is 1.87 eV. The lowest zero that is sharp, or has little loss, is the plasmon at 14.47 eV.", "Up to 8 eV, the mean ε₂ of the transitions between bands has local peaks of 75 at 0.7 eV and 5.8 at 5.9 eV. For light polarised along c, the ε₂ of the transitions between bands is already over 1 at 0.3 eV, the lowest energy that is looked at, so no onset is given. A clear window, in which it stays under 1 just above the plasmon, is looked for only where the plasmon lies under 5 eV.", "At 633 nm, by axis, ε is −3.9 + 14i across c and −23 + 3.8i along c. Depending on the polarisation, it reflects 54% across c and 94% along c, a contrast of 39 points by the unrounded values.", "Between 0.5 and 5 eV, a small sphere of it in water absorbs with its most prominent peak at 3.22 eV, where its cross-section for each volume is 87 μm² per μm³ and ε is −3.8 + 2.4i for the polarisation that absorbs most. The sphere's plasmon needs ε₁ near −3.5 and a small ε₂.", "From 6.79 eV to 7.44 eV, ε₁ is negative for one polarisation and positive for another, and that is the widest of several such stretches. But to count as hyperbolic it has to be larger in size than ε₂ in both, and no such range is 0.05 eV wide. Within that stretch it comes nearest at 6.96 eV, where ε is 1.0 + 4.8i across c and −0.53 + 4.2i along c."]}, "run_times": {"this_property": ["r²SCAN single point with independent-particle optics (6 atoms, 704 k-points, 53 empty bands): 17 min on 4 vCPUs (AMD EPYC)."]}}